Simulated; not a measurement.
{"series": "Responses to fields and strains: AlN with 8 Ca on cation sites and 8 X on cation sites, in a cell of 48 formula units, as a film at -1% strain", "what_changes": "the element X", "about": "These values are gathered from the members' own records, and the series may have further members that aren't given here. A pair of members is compared in the methods that have both. The methods disagree on it if two put it in opposite orders, each by more than any stated margin, and it's otherwise too close to tell if one is within that margin. Signs are counted likewise. A percentage is null where the mean size is within the margin. Agreement between methods doesn't show that they're right.", "quantities": [{"quantity": "the wurtzite phase's static permittivity along c", "methods_and_checks": ["DFT, for one domain at 0 K, from structures that the learned potential PET-MAD proposed. Each functional has its own relaxations. Against measurements, the static permittivity of stress-free cells in r²SCAN+rVV10 had errors of −35 to +15% (9 values) in AlN and its alloys."], "members": [{"member": "Ti", "r²SCAN+rVV10": 12.43, "r²SCAN": 12.69, "PBEsol": 13.26, "LDA": 12.88}, {"member": "Zr", "r²SCAN+rVV10": 12.88, "r²SCAN": 13.11, "PBEsol": 13.6, "LDA": 13.26}, {"member": "Hf", "r²SCAN+rVV10": 12.1, "r²SCAN": 12.34, "PBEsol": 12.78, "LDA": 12.43}, {"member": "Si", "r²SCAN+rVV10": 10.95, "r²SCAN": 11.58, "PBEsol": 11.49, "LDA": 11.03}], "agreement": {"margin": 0.05, "all methods": {"on_each_member's_sign": {"agree": 4, "disagree": 0}, "on_each_pair's_order": {"agree": 6, "disagree": 0}}, "r²SCAN against r²SCAN+rVV10": {"on_each_member's_sign": {"agree": 4, "disagree": 0}, "on_each_pair's_order": {"agree": 6, "disagree": 0}, "mean_difference": 0.34, "mean_absolute_difference_as_percent_of_the_mean_size": 2.8, "mean_absolute_difference_in_changes_between_members_as_percent_of_their_mean_size": 19.9}, "PBEsol against r²SCAN+rVV10": {"on_each_member's_sign": {"agree": 4, "disagree": 0}, "on_each_pair's_order": {"agree": 6, "disagree": 0}, "mean_difference": 0.692, "mean_absolute_difference_as_percent_of_the_mean_size": 5.7, "mean_absolute_difference_in_changes_between_members_as_percent_of_their_mean_size": 14.9}, "LDA against r²SCAN+rVV10": {"on_each_member's_sign": {"agree": 4, "disagree": 0}, "on_each_pair's_order": {"agree": 6, "disagree": 0}, "mean_difference": 0.31, "mean_absolute_difference_as_percent_of_the_mean_size": 2.6, "mean_absolute_difference_in_changes_between_members_as_percent_of_their_mean_size": 19.0}}}, {"quantity": "the wurtzite phase's e33, in C/m²", "methods_and_checks": ["DFT, for one domain at 0 K, from structures that the learned potential PET-MAD proposed. Each functional has its own relaxations. Against measurements, the constants e of stress-free cells in r²SCAN+rVV10 had errors of −13 to +24% (14 values) in AlN and its alloys."], "members": [{"member": "Ti", "r²SCAN+rVV10": 1.3, "r²SCAN": 1.2, "PBEsol": 1.41, "LDA": 1.53}, {"member": "Zr", "r²SCAN+rVV10": 1.6, "r²SCAN": 1.49, "PBEsol": 1.69, "LDA": 1.83}, {"member": "Hf", "r²SCAN+rVV10": 1.53, "r²SCAN": 1.42, "PBEsol": 1.61, "LDA": 1.74}, {"member": "Si", "r²SCAN+rVV10": 0.83, "r²SCAN": 0.56, "PBEsol": 0.99, "LDA": 1.14}], "agreement": {"margin": 0.015, "all methods": {"on_each_member's_sign": {"agree": 4, "disagree": 0}, "on_each_pair's_order": {"agree": 6, "disagree": 0}}, "r²SCAN against r²SCAN+rVV10": {"on_each_member's_sign": {"agree": 4, "disagree": 0}, "on_each_pair's_order": {"agree": 6, "disagree": 0}, "mean_difference": -0.148, "mean_absolute_difference_as_percent_of_the_mean_size": 11.2, "mean_absolute_difference_in_changes_between_members_as_percent_of_their_mean_size": 20.1}, "PBEsol against r²SCAN+rVV10": {"on_each_member's_sign": {"agree": 4, "disagree": 0}, "on_each_pair's_order": {"agree": 6, "disagree": 0}, "mean_difference": 0.11, "mean_absolute_difference_as_percent_of_the_mean_size": 8.4, "mean_absolute_difference_in_changes_between_members_as_percent_of_their_mean_size": 10.2}, "LDA against r²SCAN+rVV10": {"on_each_member's_sign": {"agree": 4, "disagree": 0}, "on_each_pair's_order": {"agree": 6, "disagree": 0}, "mean_difference": 0.245, "mean_absolute_difference_as_percent_of_the_mean_size": 18.6, "mean_absolute_difference_in_changes_between_members_as_percent_of_their_mean_size": 11.8}}}, {"quantity": "the wurtzite phase's d33 with its plane clamped, in pm/V", "methods_and_checks": ["DFT, for one domain at 0 K, from structures that the learned potential PET-MAD proposed. Each functional has its own relaxations. Against measurements, the constants d of stress-free cells in r²SCAN+rVV10 had errors of −22 to +28% (9 values) in AlN and its alloys."], "members": [{"member": "Ti", "r²SCAN+rVV10": 4.97, "r²SCAN": 4.58, "PBEsol": 5.83, "LDA": 6.1}, {"member": "Zr", "r²SCAN+rVV10": 6.69, "r²SCAN": 6.23, "PBEsol": 7.67, "LDA": 8.06}, {"member": "Hf", "r²SCAN+rVV10": 6.29, "r²SCAN": 5.83, "PBEsol": 7.15, "LDA": 7.46}, {"member": "Si", "r²SCAN+rVV10": 2.67, "r²SCAN": 1.85, "PBEsol": 3.39, "LDA": 3.68}], "agreement": {"margin": 0.05, "all methods": {"on_each_member's_sign": {"agree": 4, "disagree": 0}, "on_each_pair's_order": {"agree": 6, "disagree": 0}}, "r²SCAN against r²SCAN+rVV10": {"on_each_member's_sign": {"agree": 4, "disagree": 0}, "on_each_pair's_order": {"agree": 6, "disagree": 0}, "mean_difference": -0.532, "mean_absolute_difference_as_percent_of_the_mean_size": 10.3, "mean_absolute_difference_in_changes_between_members_as_percent_of_their_mean_size": 9.6}, "PBEsol against r²SCAN+rVV10": {"on_each_member's_sign": {"agree": 4, "disagree": 0}, "on_each_pair's_order": {"agree": 6, "disagree": 0}, "mean_difference": 0.855, "mean_absolute_difference_as_percent_of_the_mean_size": 16.6, "mean_absolute_difference_in_changes_between_members_as_percent_of_their_mean_size": 5.8}, "LDA against r²SCAN+rVV10": {"on_each_member's_sign": {"agree": 4, "disagree": 0}, "on_each_pair's_order": {"agree": 6, "disagree": 0}, "mean_difference": 1.17, "mean_absolute_difference_as_percent_of_the_mean_size": 22.7, "mean_absolute_difference_in_changes_between_members_as_percent_of_their_mean_size": 8.4}}}, {"quantity": "the wurtzite phase's thickness coupling kt², in %", "methods_and_checks": ["DFT, for one domain at 0 K, from structures that the learned potential PET-MAD proposed. Each functional has its own relaxations. Against measurements, the coupling of stress-free cells in r²SCAN+rVV10 had errors of −4 to +94% (7 values) in AlN and its alloys."], "members": [{"member": "Ti", "r²SCAN+rVV10": 5.6, "r²SCAN": 4.7, "PBEsol": 6.5, "LDA": 7.6}, {"member": "Zr", "r²SCAN+rVV10": 8.6, "r²SCAN": 7.4, "PBEsol": 9.7, "LDA": 11.2}, {"member": "Hf", "r²SCAN+rVV10": 8.3, "r²SCAN": 7.0, "PBEsol": 9.3, "LDA": 10.6}, {"member": "Si", "r²SCAN+rVV10": 2.2, "r²SCAN": 1.0, "PBEsol": 3.2, "LDA": 4.1}], "agreement": {"margin": 0.15, "all methods": {"on_each_member's_sign": {"agree": 4, "disagree": 0}, "on_each_pair's_order": {"agree": 6, "disagree": 0}}, "r²SCAN against r²SCAN+rVV10": {"on_each_member's_sign": {"agree": 4, "disagree": 0}, "on_each_pair's_order": {"agree": 6, "disagree": 0}, "mean_difference": -1.15, "mean_absolute_difference_as_percent_of_the_mean_size": 18.6, "mean_absolute_difference_in_changes_between_members_as_percent_of_their_mean_size": 5.5}, "PBEsol against r²SCAN+rVV10": {"on_each_member's_sign": {"agree": 4, "disagree": 0}, "on_each_pair's_order": {"agree": 6, "disagree": 0}, "mean_difference": 1.0, "mean_absolute_difference_as_percent_of_the_mean_size": 16.2, "mean_absolute_difference_in_changes_between_members_as_percent_of_their_mean_size": 2.7}, "LDA against r²SCAN+rVV10": {"on_each_member's_sign": {"agree": 4, "disagree": 0}, "on_each_pair's_order": {"agree": 6, "disagree": 0}, "mean_difference": 2.2, "mean_absolute_difference_as_percent_of_the_mean_size": 35.6, "mean_absolute_difference_in_changes_between_members_as_percent_of_their_mean_size": 11.0}}}, {"quantity": "the wurtzite phase's C33, in GPa", "methods_and_checks": ["DFT, for one domain at 0 K, from structures that the learned potential PET-MAD proposed. Each functional has its own relaxations. Against measurements, the stiffness of stress-free cells in r²SCAN+rVV10 had errors of −16 to +14% (19 values) in AlN and its alloys."], "members": [{"member": "Ti", "r²SCAN+rVV10": 262.0, "r²SCAN": 261.0, "PBEsol": 242.0, "LDA": 251.0}, {"member": "Zr", "r²SCAN+rVV10": 239.0, "r²SCAN": 239.0, "PBEsol": 220.0, "LDA": 227.0}, {"member": "Hf", "r²SCAN+rVV10": 244.0, "r²SCAN": 243.0, "PBEsol": 225.0, "LDA": 233.0}, {"member": "Si", "r²SCAN+rVV10": 312.0, "r²SCAN": 301.0, "PBEsol": 293.0, "LDA": 310.0}], "agreement": {"margin": 1.5, "all methods": {"on_each_member's_sign": {"agree": 4, "disagree": 0}, "on_each_pair's_order": {"agree": 6, "disagree": 0}}, "r²SCAN against r²SCAN+rVV10": {"on_each_member's_sign": {"agree": 4, "disagree": 0}, "on_each_pair's_order": {"agree": 6, "disagree": 0}, "mean_difference": -3.25, "mean_absolute_difference_as_percent_of_the_mean_size": 1.2, "mean_absolute_difference_in_changes_between_members_as_percent_of_their_mean_size": 13.9}, "PBEsol against r²SCAN+rVV10": {"on_each_member's_sign": {"agree": 4, "disagree": 0}, "on_each_pair's_order": {"agree": 6, "disagree": 0}, "mean_difference": -19.2, "mean_absolute_difference_as_percent_of_the_mean_size": 7.3, "mean_absolute_difference_in_changes_between_members_as_percent_of_their_mean_size": 1.3}, "LDA against r²SCAN+rVV10": {"on_each_member's_sign": {"agree": 4, "disagree": 0}, "on_each_pair's_order": {"agree": 6, "disagree": 0}, "mean_difference": -9.0, "mean_absolute_difference_as_percent_of_the_mean_size": 3.4, "mean_absolute_difference_in_changes_between_members_as_percent_of_their_mean_size": 12.7}}}]}